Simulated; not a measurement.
{"formula": "BaAg2GeSe2S2", "space_group": "C2", "property": "second-order optical susceptibility", "method": {"name": "r²SCAN perturbation theory to third order, for the electrons at low frequency with the ions held, on the structure from r²SCAN+rVV10", "program": "The DFT code, with our own scripts for the figures over directions", "known_error": "In our tests on CdTe, ZnGeP₂, GaAs and ZnO, whose gaps in r²SCAN are under 1.5 eV, the largest entries were 1.2, 1.2, 1.35 and 3.2 times those measured with infrared light (ZnO's by Zu et al., arXiv:2304.14532), and a smaller entry was far rougher."}, "notes": ["The response has local fields but no excitons, and keeps r²SCAN's own gap, which is about 0.8 eV on its k-mesh, though a mesh can miss the band edges.", "d is half of χ⁽²⁾, in Voigt's notation with x along a, y along b and z normal to both. Symmetry, and Kleinman's at low frequency, gives the entries that aren't listed, and all change sign in the inverted crystal.", "A powder's d is Kurtz and Perry's root mean square over orientations, which ignores phase matching. The largest d is a size, without its sign.", "The remaining notes are on the crystal's structure and ground state.", "r²SCAN+rVV10 puts Cu's and Ag's filled d levels too high, so such a compound's gap is typically 0.6 to 1.1 eV too narrow, and can close."], "structure": {"cell": {"a": 10.664, "b": 6.895, "c": 7.103, "beta": 130.57}, "sites": [["Ag", "4c", 0.1914, 0, 0.6772], ["Ba", "2a", 0, 0.9782, 0], ["Ge", "2b", 0, 0.5046, 0.5], ["Se", "4c", 0.1553, 0.3035, 0.8532], ["S", "4c", 0.1634, 0.6864, 0.4805]], "relaxed_in": "r²SCAN+rVV10", "starting_structure": "a calculated one from the Open Quantum Materials Database"}, "values": {"powder_d_pm_per_V": 12.4, "largest_d_with_pump_and_harmonic_polarised_alike_pm_per_V": 18.0, "light_polarised_for_that_d": "at θ = 88° from z and φ = 40° from x", "d_pm_per_V": {"d23": -14.2, "d16": 13.9, "d22": 8.29, "d14": 1.5}, "refractive_indices_for_light_polarised": {"at θ = 60° from z and φ = 0° from x": 2.428, "at θ = 30° from z and φ = 180° from x": 2.586, "along b": 2.659}, "miller_ratio_pm_per_V": 0.072}, "ground_state": {"method": "r²SCAN+rVV10", "program": "dft", "energy_above_hull_meV_per_atom": 4, "magnetic_order": "none"}, "notes_on_the_results": {"notes": ["Miller's ratio is the powder's d over the cube of the mean linear susceptibility. The run bounds its own numerical error at 0.02 pm/V in an entry of d."]}, "run_times": {"this_property": ["r²SCAN DFPT Raman tensors and χ⁽²⁾ with their ground state (8 atoms, 4×4×4 k-mesh, 648-point k-mesh for the density and further k-points of its own for the field's response): 11 min on 16 vCPUs (AMD EPYC)."]}}